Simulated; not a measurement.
{"formula": "BaYAgTe3", "space_group": "P2_1/m", "property": "effective masses", "method": {"name": "r²SCAN+rVV10 without spin–orbit coupling or phonons, as the bare bands' conductivity masses, averaged over each edge's carriers at 300 K", "program": "The DFT code and BoltzTraP2 26.3.1", "known_error": "In our tests against HSE06 with spin–orbit coupling, r²SCAN's mean masses were 8% off for the electrons of 12 semiconductors and 13% off for the holes of nine, which were mostly too light."}, "notes": ["A carrier's mass is the harmonic mean over directions.", "The distance to the next band is the least at one k-point, among the states within 0.1 eV of the edge.", "Spin–orbit coupling on its heavy atoms can change the masses markedly.", "Coordinates of k are in the reciprocal axes of the conventional cell.", "The remaining notes are on the crystal's structure and ground state.", "r²SCAN+rVV10 puts Cu's and Ag's filled d levels too high, so such a compound's gap is typically 0.6 to 1.1 eV too narrow, and can close.", "With spin–orbit coupling a gap in r²SCAN+rVV10 is usually too narrow, so it needn't be nearer the real one than the gap without."], "values": {"electron_mass_mₑ": 0.45, "electron_masses_by_direction_mₑ": {"along b": 0.27, "at 3° from a": 0.35, "at 3° from the normal to the ab plane": 7.2}, "electron_density_of_states_mass_mₑ": 0.73, "effective_density_of_conduction_states_at_300_K_per_cm3": 1.6e+19, "conduction_bottom_at": "zone-boundary point k = (0, 0, 0.5)", "distance_to_the_next_conduction_band_eV": 0.39, "hole_mass_mₑ": 0.59, "hole_masses_by_direction_mₑ": {"along b": 0.26, "at 18° from the normal to the bc plane": 1.0, "at 18° from c": 2.9}, "hole_density_of_states_mass_mₑ": 0.81, "effective_density_of_valence_states_at_300_K_per_cm3": 1.8e+19, "valence_top_at": "Γ", "distance_to_the_next_valence_band_eV": 0.11}, "structure": {"cell": {"a": 9.16, "b": 4.489, "c": 10.048, "beta": 105.24}, "sites": [["Ag", "2e", 0.0786, 0.25, 0.0837], ["Ba", "2e", 0.1991, 0.25, 0.7506], ["Y", "2e", 0.6776, 0.25, 0.6593], ["Te", "2e", 0.1018, 0.25, 0.3715], ["Te", "2e", 0.5543, 0.25, 0.3409], ["Te", "2e", 0.7506, 0.25, 0.9733]], "relaxed_in": "r²SCAN+rVV10", "starting_structure": "a calculated one from the Alexandria database"}, "ground_state": {"method": "r²SCAN+rVV10", "program": "dft", "energy_above_hull_meV_per_atom": 8, "magnetic_order": "none"}, "notes_on_the_results": {"notes": ["The remaining notes are on the crystal's structure and ground state.", "The crystal lies 8 meV per atom above another structure of this formula, a measured one (COD 1509226) in space group Cmcm."]}, "run_times": {"this_property": ["r²SCAN+rVV10 single point with band energies, 6 runs (12 atoms, 60 k-points): from 14 s (bands at 46 k-points) to 33 s (bands at 320 k-points) on 16 vCPUs (AMD EPYC), summing to 2.3 min.", "BoltzTraP2, band interpolation and Boltzmann transport (12 atoms, 4 bands, 663 irreducible k-points): 22 s on 4 vCPUs (AMD EPYC).", "Together these used 38 vCPU-minutes."]}}